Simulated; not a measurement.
{"formula": "C22H32N2O11", "space_group": "P1", "property": "spin–orbit splittings at the band edges", "method": {"name": "r²SCAN with spin–orbit coupling", "program": "dft", "known_error": "In our tests on 11 semiconductors with no atom heavier than tellurium, r²SCAN's split-off energies were typically 5% under the measured ones (in Carrier and Wei, arXiv:cond-mat/0403409), while its gaps are usually too narrow, and its spin splittings have had only one test against measurement (Sakano et al., arXiv:1205.3005)."}, "notes": ["The bands, and so the gap, were made self-consistent with spin–orbit coupling, with no atom moved.", "Coordinates of k are in the reciprocal axes of the conventional cell.", "The remaining notes are on the crystal's structure and ground state.", "In a crystal of molecules, the gap in r²SCAN+rVV10 was typically 35 to 45% narrower than by G₀W₀ in our tests."], "values": {"r²SCAN_gap_without_the_coupling_eV": 4.67, "r²SCAN_gap_with_the_coupling_eV": 4.67, "valence_top_at": "near k = (0.5, −0.25, 0.33)", "conduction_bottom_at": "zone-boundary point k = (0, 0, 0.5)", "valence_spin_splitting_meV": 1, "conduction_spin_splitting_meV": 0, "conduction_spin_splitting_coefficient_α_eV_Å": "under 0.05"}, "structure": {"cell": {"a": 6, "b": 7.956, "c": 12.275, "alpha": 82.41, "beta": 84.38, "gamma": 89.57}, "sites": [["C", "1a", 0, 0, 0], ["C", "1a", 0.0037, 0.5692, 0.4971], ["C", "1a", 0.0084, 0.1454, 0.8141], ["C", "1a", 0.0089, 0.6631, 0.6849], ["C", "1a", 0.1095, 0.9548, 0.1061], ["C", "1a", 0.1093, 0.1054, 0.9116], ["C", "1a", 0.1114, 0.5761, 0.6024], ["C", "1a", 0.1133, 0.6746, 0.7799], ["C", "1a", 0.1466, 0.7647, 0.1236], ["C", "1a", 0.3195, 0.5001, 0.6157], ["C", "1a", 0.3194, 0.5977, 0.7932], ["C", "1a", 0.3521, 0.0185, 0.5732], ["C", "1a", 0.4229, 0.5103, 0.7112], ["C", "1a", 0.4386, 0.0552, 0.4517], ["C", "1a", 0.4739, 0.3288, 0.1397], ["C", "1a", 0.6601, 0.9645, 0.4279], ["C", "1a", 0.6942, 0.4278, 0.1168], ["C", "1a", 0.6885, 0.9732, 0.8927], ["C", "1a", 0.7855, 0.4353, -0.0037], ["C", "1a", 0.7883, 0.935, 0.9905], ["C", "1a", 0.7989, 0.0785, 0.8045], ["C", "1a", 0.9773, 0.3869, 0.4742], ["H", "1a", 0.0351, 0.7453, 0.8429], ["H", "1a", 0.0725, 0.6555, 0.3397], ["H", "1a", 0.0913, 0.2313, 0.7466], ["H", "1a", 0.1135, 0.0426, 0.4055], ["H", "1a", 0.185, 0.0707, 0.5879], ["H", "1a", 0.2709, 0.1599, 0.9201], ["H", "1a", 0.2718, 0.0191, 0.0986], ["H", "1a", 0.2611, 0.8718, 0.3888], ["H", "1a", 0.3099, 0.573, 0.072], ["H", "1a", 0.3151, 0.0532, 0.3005], ["H", "1a", 0.3435, 0.8823, 0.6006], ["H", "1a", 0.4029, 0.4346, 0.5511], ["H", "1a", 0.3988, 0.6071, 0.8677], ["H", "1a", 0.4143, 0.4988, 0.36], ["H", "1a", 0.4659, 0.1913, 0.4278], ["H", "1a", 0.463, 0.0759, 0.6231], ["H", "1a", 0.5841, 0.4503, 0.7209], ["H", "1a", 0.5251, 0.9206, 0.8858], ["H", "1a", 0.604, 0.6274, 0.3539], ["H", "1a", 0.6675, 0.555, 0.1391], ["H", "1a", 0.6836, 0.5207, 0.9451], ["H", "1a", 0.7003, 0.855, 0.0597], ["H", "1a", 0.7217, 0.1101, 0.7284], ["H", "1a", 0.7839, 0.3107, 0.9688], ["H", "1a", 0.8046, 0.3727, 0.2693], ["H", "1a", 0.8199, 0.1772, 0.5195], ["H", "1a", 0.8523, 0.2138, 0.1927], ["H", "1a", 0.8364, 0.6255, 0.5043], ["H", "1a", 0.8499, 0.7256, 0.6732], ["H", "1a", 0.8872, 0.9107, 0.2379], ["H", "1a", 0.9571, 0.4833, 0.9835], ["H", "1a", 1.0159, 0.3849, 0.1688], ["O", "1a", 0.0319, 0.6736, 0.1965], ["O", "1a", 0.0839, 0.334, 0.3958], ["O", "1a", 0.142, 0.6584, 0.4082], ["O", "1a", 0.2997, 0.7101, 0.0547], ["O", "1a", 0.3051, 0.4005, 0.0978], ["O", "1a", 0.4744, 0.1851, 0.1924], ["O", "1a", 0.5762, 0.5085, 0.3482], ["O", "1a", 0.6685, 0.8514, 0.3662], ["O", "1a", 0.8222, 0.0121, 0.4757], ["O", "1a", 0.8336, 0.296, 0.5452], ["O", "1a", 0.9814, 0.0043, 0.1996], ["N", "1a", 0.2721, 0.0021, 0.3816], ["N", "1a", 0.8532, 0.3441, 0.1915]], "relaxed_in": "r²SCAN+rVV10", "starting_structure": "a measured one from the Crystallography Open Database"}, "ground_state": {"method": "r²SCAN+rVV10", "program": "dft", "energy_above_hull_meV_per_atom": 135, "magnetic_order": "none"}, "notes_on_the_results": {"notes": ["Without the coupling, neither edge is a threefold level that lies clear of the other bands, so no split-off energy is given.", "Spins at the valence edge: the band's two branches lie within 1 meV of each other. The edge is a valley away from the k-points at which time reversal makes them meet, so it has no linear coefficient.", "Spins at the conduction edge: the band's two branches lie within 1 meV of each other. Near the zone-boundary point k = (0, 0, 0.5) they have no splitting that is linear in k, or one with a coefficient under 0.05 eV Å.", "The remaining notes are on the crystal's structure and ground state.", "Its volume ends 6% smaller than in the measured structure from which it began. The calculation leaves out thermal and zero-point expansion."]}, "run_times": {"this_property": ["r²SCAN single point, 2 runs (67 atoms): 13 s (20 k-points) and 42 s (80 k-points) on 16 vCPUs (AMD EPYC).", "r²SCAN single point with band energies, 2 runs (67 atoms, 20 k-points): 51 s (bands at 83 k-points) and 61 s (bands at 104 k-points) on 16 vCPUs (AMD EPYC).", "r²SCAN+SOC single point with band energies (67 atoms, 20 k-points, with a search for the band edges over many further k-points): 2.9 min on 16 vCPUs (AMD EPYC).", "Together these used 90 vCPU-minutes."]}}